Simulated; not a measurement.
{"formula": "Li3NbO4", "space_group": "P2/c", "property": "point defect", "of": {"defect": "W on Nb's site"}, "method": {"name": "DD-RSH-CAM supercell at one k-point, with the atoms held where r²SCAN left them after a search in PBEsol, and corrected for its size", "program": "VASP 6.6.1, with our DFT code for the band gap and the permittivities, and pydefect 0.10.1 for the correction", "known_error": "Seventeen donors' levels were 0.19 eV from measured ones on average, but the six deeper than 0.1 eV were 0.4 off and the worst 1.7."}, "notes": ["Charges from +1 to −3 were calculated, in a supercell of 96 atoms whose images lie 9.8 Å apart. There, at one mean-value k-point, away from Γ, VASP relaxed 20 defect structures with PBEsol, and then, with r²SCAN, the best at each charge that the defect held. A relaxation stops, often at its first step in the second functional, once it is predicted to gain under 4 meV more in the first or 8 meV in the second, and that gain is counted. One that runs out of steps may have up to 50 meV left. The size correction (after Kumagai and Oba) uses a static permittivity of 15 to 29 by axis.", "VASP then ran DD-RSH-CAM on five of the defect's structures and on the perfect cell, with the atoms held. Those are the states that were stable in r²SCAN or might become so, with any other spin that lay lowest in PBEsol but that neither of the two could hold, and the hybrid hasn't tested any other charge. The valence-band top is the perfect cell's highest level, moved by r²SCAN's step from its k-point to the true top, and the gap of 7.0 eV is DD-RSH-CAM's by our DFT code. DD-RSH-CAM's share of exact exchange falls from 100% at short range to 26% at long range, which is the inverse of the crystal's electronic permittivity, and is half way between at 0.3 Å. Where a band edge is made of d levels whose shell isn't full, DD-RSH-CAM's gap can be far too wide: by 1 to 3 eV in the monoxides from MnO to NiO (Liu et al., 2020, J. Phys.: Condens. Matter 32, 015502). In our tests it is 0.7 eV too wide in TiO₂, whose shell is empty, and in LiCoO₂, whose cobalt has no moment, it is 6.5 eV where HSE06 gives 4.2.", "Where W has a partly filled d or f shell, its levels are less sure, since its structures and spins come from semilocal functionals, and a hybrid too can misplace such a shell.", "Each charge's spin was chosen at a k-point that splits degenerate levels, and in PBEsol unless another came close there, so a higher one may be the true one. Only the nearest neighbours are listed, so longer bonds may be left out.", "Spin–orbit coupling is left out, though it is strong in the 5d shell of W, so any level or spin that involves that shell is less sure.", "The remaining notes are on the crystal's structure and ground state.", "In a wide-gap oxide of Ti, V, Nb, Ta, Mo or W, the gap in r²SCAN is typically 0 to 15% below the measured edge of absorption, by our tests."], "caution": "Some of these results are doubtful; see the notes after them.", "structure": {"cell": {"a": 5.11, "b": 6.009, "c": 5.109, "beta": 108.78}, "sites": [["Li", "2e", 0, 0.0884, 0.25], ["Li", "2e", 0, 0.6283, 0.25], ["Li", "2f", 0.5, 0.8713, 0.25], ["Nb", "2f", 0.5, 0.3416, 0.25], ["O", "4g", 0.257, 0.136, 0.0172], ["O", "4g", 0.2749, 0.3901, 0.4976]], "relaxed_in": "r²SCAN", "starting_structure": "a calculated one from the Open Quantum Materials Database"}, "values": {"host_band_gap_eV": 7.04, "stable_charges": null, "transition_levels": [{"charges": "+1/0", "above_valence_band_eV": 5.03, "below_conduction_band_eV": 2.01}, {"charges": "0/-1", "above_valence_band_eV": null, "below_conduction_band_eV": null}, {"charges": "-1/-2", "above_valence_band_eV": null, "below_conduction_band_eV": null}, {"charges": "-2/-3", "above_valence_band_eV": null, "below_conduction_band_eV": null}]}, "ground_state": {"method": "r²SCAN", "program": "our DFT code", "energy_above_hull_meV_per_atom": 6, "magnetic_order": "none"}, "notes_on_the_results": {"notes": ["The study in r²SCAN has these doubts. At a charge of −1, but for the move of the conduction-band bottom to HSE06's, electrons are bound hardly more deeply than in the perfect crystal, if at all, and may lie on the host. So that charge isn't counted. Whether a charge more negative than +1 is stable isn't known, since that turns on an energy that this method can't give. The hybrid ran only on its structures, so a level beside a charge of −1 isn't settled here either.", "As the Fermi level rises through the gap, the defect's charge seems to go from +1 to 0, then −1, then −2, then −3. (+1/0) lies 5.03 eV above the valence-band top and 2.01 eV below the conduction-band bottom. (0/−1) isn't settled, and came out 5.35 eV above the valence-band top and 1.69 eV below the conduction-band bottom. (−1/−2) isn't settled, and came out 5.62 eV above the valence-band top and 1.42 eV below the conduction-band bottom. (−2/−3) isn't settled, and came out 5.93 eV above the valence-band top and 1.12 eV below the conduction-band bottom.", "Counting from the valence-band top, the study from r²SCAN's energies, in HSE06's gap of 5.5 eV, has (+1/−1) at 4.28 eV; (−1/−2) at 4.81 eV; (−2/−3) at 4.87 eV. That puts (+1/−1) 1.20 eV, (−1/−2) 0.67 eV and (−2/−3) 0.61 eV below HSE06's conduction-band bottom. Not all of that study's levels are settled.", "At a charge of +1, it has 6 O at 1.82 to 2.05 Å, where Nb had 6 O at 1.88 to 2.15 Å. At a charge of 0, with one unpaired electron and 75% of the atoms' spin on one W, it has 6 O at 1.83 to 2.11 Å, where Nb had 6 O at 1.88 to 2.15 Å. At a charge of −1, it has 6 O at 1.85 to 2.09 Å, where Nb had 6 O at 1.88 to 2.15 Å. At a charge of −2, with one unpaired electron and 76% of the atoms' spin on one W, it has 6 O at 1.91 to 2.13 Å, where Nb had 6 O at 1.88 to 2.15 Å, and lies 0.3 Å off the site. At a charge of −3, it has 6 O at 2.00 to 2.14 Å, where Nb had 6 O at 1.88 to 2.15 Å, and lies 0.3 Å off the site.", "At a charge of −2, DD-RSH-CAM leaves a force of 0.9 eV/Å, net of any in the perfect cell, on an atom, so that state might gain up to some tenths of an eV by relaxing.", "The remaining notes are on the crystal's structure and ground state.", "The crystal lies 6 meV per atom above another structure of this formula, a measured one (COD 2009724) in space group I-43m."]}, "run_times": {"this_property": ["Our DFT code, r²SCAN DFPT permittivity and Born charges with their ground state (16 atoms, 60 k-points, further k-points of its own for the field's response): 8 s on 16 vCPUs (AMD EPYC).", "Our DFT code, RPA@r²SCAN dielectric matrix at one q-point with its ground state (16 atoms, 4 k-points, 1,333 empty bands, 150 eV screening cutoff): 22 s on 16 vCPUs (Intel Xeon).", "Our DFT code, DD-RSH-CAM single point (16 atoms, 45 k-points): 35 s on 16 vCPUs (Intel Xeon).", "Our DFT code, DD-RSH-CAM's screened stand-in single point with band energies (16 atoms, 45 k-points, bands at 6 k-points): 62 s on 16 vCPUs (Intel Xeon).", "Our DFT code, r²SCAN single point (16 atoms, 60 k-points): 5 s on 4 vCPUs (Intel Xeon).", "Our DFT code, HSE06 single point with band energies (16 atoms, 45 k-points, bands at 6 k-points): 29 s on 16 vCPUs (AMD EPYC).", "Our DFT code, r²SCAN single point with band energies (16 atoms, 144 k-points, bands at 4 k-points): 9 s on 4 vCPUs (Intel Xeon).", "Our DFT code, r²SCAN DFPT Γ-point phonons, permittivity and Born charges with their ground state (16 atoms, 60 k-points, further k-points of its own for the field's response): 24 s on 16 vCPUs (AMD EPYC).", "pydefect, finite-size charge corrections, 25 runs: 2 to 5 s each on 4 vCPUs, summing to 76 s.", "Its runs, timed or not, include those on the perfect crystal, and the semilocal search for the defect's structures."]}}